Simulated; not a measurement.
{"formula": "Ti3Bi", "space_group": "P2_1/m", "property": "magnetic ground state among collinear orders", "method": {"name": "r²SCAN", "program": "dft", "known_error": "On metals with no moment on V to Ni or in an f shell in our tests, it told rightly whether a magnet has a net moment or is an antiferromagnet in 4 of 7, gave moments to 7 of 18 that have no magnetic order, and made weak magnets' moments several times too large. Its competing phases and elements may have used any of our builds. Put on one zero, their energies agreed within 0.13 meV per atom in nine of ten, but about one magnetic run in fifty ended in another state."}, "notes": ["The moments are spins alone, and a site's is that within a sphere whose radius is about 0.4 of its atom's shortest bond.", "A label such as Ti3 counts that element's sites, in the structure's order.", "The values with spin–orbit coupling rest on a further run, with no atom moved and the spins started along c. All the others leave it out.", "r²SCAN can give a metal moments that are too large, or that the real one lacks, and can choose the wrong order."], "caution": "Some of these results are doubtful; see the notes after them.", "values": {"magnetic_order": "antiferromagnetic", "kind_of_order_is_decided_in_this_method": true, "net_moment_μB_per_formula_unit": 0.0, "site_moments_μB": {"Ti3": [1.04, -1.04], "Ti1": [0.64, -0.64], "Ti2": [0.65, -0.65]}, "with_spin_orbit": {"sizes_of_spin_moments_μB": {"Ti": {"from": 0.63, "to": 1.05}}}, "without_it_on_the_same_k_points": {"sizes_of_spin_moments_μB": {"Ti": {"from": 0.63, "to": 1.04}}}, "list_of_orders": [{"order": "spins opposed in none of the Ti–Ti pairs at 2.83 Å, none at 2.90 Å, all at 2.99 Å, all at 3.02 Å and none at 3.16 Å", "energy_meV_per_magnetic_atom": -28}, {"order": "spins opposed in half of the Ti–Ti pairs at 2.83 Å, all at 2.90 Å, half at 2.99 Å, all at 3.02 Å and half at 3.16 Å", "energy_meV_per_magnetic_atom": -11.4}, {"order": "spins opposed in all of the Ti–Ti pairs at 2.83 Å, none at 2.90 Å, all at 2.99 Å, none at 3.02 Å and all at 3.16 Å (0.2 to 1.1 μB on Ti)", "energy_meV_per_magnetic_atom": -5.8}, {"order": "spins opposed in none of the Ti–Ti pairs at 2.83 Å, none at 2.90 Å, all at 2.99 Å, all at 3.02 Å and all at 3.16 Å", "energy_meV_per_magnetic_atom": 0}]}, "structure": {"cell": {"a": 5.424, "b": 4.781, "c": 5.873, "beta": 96.73}, "sites": [["Ti", "2e", 0.1269, 0.25, 0.4501], ["Ti", "2e", 0.153, 0.25, 0.9562], ["Ti", "2e", 0.6572, 0.25, 0.2235], ["Bi", "2e", 0.6504, 0.25, 0.7301]], "relaxed_in": "r²SCAN", "starting_structure": "a calculated one from the Open Quantum Materials Database"}, "ground_state": {"method": "r²SCAN", "program": "dft", "energy_above_hull_meV_per_atom": 31}, "notes_on_the_results": {"notes": ["By their coarse meshes of k-points, the list's energies can be several meV off.", "The crystal's relaxation began in space group Pmmn with 8 atoms in the primitive cell, and didn't keep that symmetry.", "The crystal lies 31 meV per atom above another structure of this formula, one from our own calculations in space group C2/m.", "Spins are opposed in all of the Ti1–Ti3 pairs at 2.73 Å and in none of the Ti1–Ti1 pairs at 2.85 Å.", "This is the lowest state found from 19 collinear starts. The list's distances and energies, per Ti, are from rougher runs with fewer k-points, on one structure from earlier in the search, far from the final one. The order that ends lowest has half at 2.83 Å, none at 2.90 Å, all at 2.99 Å, half at 3.02 Å and all at 3.16 Å opposed. With the two compared states relaxed and with the full k-points, this state lies 54 meV per Ti below parallel spins. The list leaves out further states, from +13.3 up."]}}